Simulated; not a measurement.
{"formula": "GeS2", "space_group": "P4_2/nmc", "property": "point defect", "of": {"defect": "Ni on Ge's site"}, "method": {"name": "r²SCAN+rVV10 supercell at one k-point, searched from several starting structures in PBEsol, corrected for its size, and set against HSE06's band edges", "program": "VASP 6.6.1, with our DFT code for the band edges and the permittivity, and pydefect 0.10.1 for the correction", "known_error": "Twenty-nine levels of Ti to Cu, nearly all in tetrahedral semiconductors, were 0.2 eV from measured ones on average, but both in gaps of over 3.5 eV were 0.8 too high; formation energies were 0.5 eV off for Schottky and Frenkel pairs, nearly all in halides, and a like calculation of neutral oxygen vacancies was 0.8 eV off."}, "notes": ["Charges from 0 to −4 were calculated, in a supercell of 48 atoms whose images lie 9.8 Å apart. There, at one mean-value k-point, away from Γ, VASP relaxed 25 defect structures with PBEsol, and then, with r²SCAN+rVV10, the best at each charge that the defect held. A relaxation stops, often at its first step in the second functional, once it is predicted to gain under 4 meV more in the first or 8 meV in the second, and that gain is counted. One that runs out of steps may have up to 50 meV left. The size correction (after Kumagai and Oba) uses a static permittivity of 5.2 to 10.1 by axis.", "The remaining notes are on the crystal's structure and ground state.", "A real form can lie above another if it is made at high pressure or temperature. DFT can also misrank two forms, as r²SCAN puts rutile above anatase, and hcp Co above bcc.", "The gap in r²SCAN+rVV10 is typically 20 to 30% too narrow, by our tests."], "caution": "Some of these results are doubtful; see the notes after them.", "structure": {"origin_choice": 2, "cell": {"a": 3.476, "c": 11.006}, "sites": [["Ge", "2a", 0.75, 0.25, 0.75], ["S", "4d", 0.25, 0.25, 0.1221]], "relaxed_in": "r²SCAN+rVV10", "starting_structure": "a calculated one from the Materials Project"}, "values": {"host_band_gap_eV": 2.26, "stable_charges": [0, -1, -2], "further_charges_may_be_stable": true, "transition_levels": [{"charges": "0/-1", "above_valence_band_eV": 1.04, "below_conduction_band_eV": 1.22}, {"charges": "-1/-2", "above_valence_band_eV": 1.78, "below_conduction_band_eV": 0.48}], "formation_energy_with_fermi_level_at_valence_band_top_eV": {"0": 1.84, "-1": 2.88, "-2": 4.66, "-3": 7.75}, "formation_energy_with_fermi_level_in_mid_gap_eV": 1.75, "growth_for_these_energies": {"favours_the_defect": "most", "chemical_potentials_from_elements_at_0_K_eV": {"Ni": -0.78, "Ge": -0.52}, "in_equilibrium_with": ["solid NiS₂ from the Materials Project"]}, "unpaired_electrons": {"0": 4, "-1": 3, "-2": 2}, "capture_of_a_carrier": {"charge_before": 0, "captures": "electron", "zero_phonon_line_eV": 1.22, "relaxation_energy_eV": 0.27, "mean_phonon_energy_meV": 30, "huang_rhys_factor": 9.1, "classical_barrier_to_nonradiative_capture_eV": 0.84, "emission_peak_if_radiative_eV": 0.95, "emission_width_at_300_K_eV": 0.29}}, "ground_state": {"method": "r²SCAN+rVV10", "program": "our DFT code", "energy_above_hull_meV_per_atom": 26, "magnetic_order": "none"}, "notes_on_the_results": {"notes": ["Aligned by the mean electrostatic potential, HSE06's valence-band top lies 0.46 eV below r²SCAN+rVV10's, and its conduction-band bottom 0.25 eV above r²SCAN+rVV10's, whose gap is 1.56 eV with the supercell's settings. Unless it is said below, a deep level stays put while those edges move, so its depth changes by that edge's shift.", "At a charge of −2, with two unpaired electrons and 77% of the atoms' spin on one Ni, it has 4 S at 2.23 Å, where Ge had 4 S at 2.24 Å. At a charge of −1, with three unpaired electrons and 56% of the atoms' spin on one Ni, it has 4 S at 2.18 to 2.21 Å, where Ge had 4 S at 2.24 Å. At a charge of 0, with four unpaired electrons and 46% of the atoms' spin on one Ni, it has 4 S at 2.17 Å, where Ge had 4 S at 2.24 Å.", "At a charge of 0 the defect can capture an electron from the conduction-band bottom, which frees 1.22 eV. The atoms then move, by 2.1 amu^½ Å in mass-weighted distance, and give 0.27 eV to phonons, so the emission peaks at 0.95 eV. Of that relaxation, 0.11 eV is the correction for the cell's size, mostly for the ions' polarisation beyond it. The motion and its forces are only those within the cell. By the forces that set off that motion, the phonons' mean energy is 30 meV, and so the Huang–Rhys factor is 9.1. That makes the band 0.21 eV wide at half its height in the cold, and 0.29 eV at 300 K. The two states' parabolas cross 0.84 eV up, which is the classical barrier to capture without light. Any error in HSE06's gap passes into these energies. Stiff modes rule the phonons' mean energy, so the Huang–Rhys factor is a lower bound. This isn't the light of a transition within Ni's own d or f shells, which wasn't calculated. In our tests in GaN, this method's emission peaks were 0.15 to 0.9 eV too low.", "Where Ni has a partly filled d or f shell, its levels are less sure, since r²SCAN misplaces such a shell. No run was made at a positive charge, since the search stops where PBEsol shows no level of the defect's own for more holes, so such a state isn't ruled out.", "With the Fermi level at the valence-band top, the formation energy is 10.29 eV at a charge of −4. By these runs that charge is never stable, and in a larger cell the defect may not keep it.", "At a charge of −3, where it isn't stable, the last carriers may be the band's own, which only so small a cell holds near the defect. The size correction reaches 1.7 eV, so the energy at a charge of −3 is less sure. Only the nearest neighbours are listed, so longer bonds may be left out.", "The remaining notes are on the crystal's structure and ground state.", "The crystal lies 26 meV per atom above another structure of this formula, a measured one (COD 1528803) in space group I-42d, whose strongest bonds, judged by their lengths, form a three-dimensional network."]}, "run_times": {"this_property": ["Our DFT code, r²SCAN single point, 2 runs (6 atoms): 6 s (64 k-points) and 7 s (288 k-points) on 4 vCPUs (AMD EPYC).", "Our DFT code, r²SCAN single point with band energies, 2 runs (6 atoms, 64 k-points): 7 s (bands at 21 k-points) and 8 s (bands at 67 k-points) on 4 vCPUs (AMD EPYC).", "Our DFT code, HSE06 single point with band energies (6 atoms, 98 k-points, bands at 4 k-points): 30 s on 16 vCPUs (AMD EPYC).", "Our DFT code, r²SCAN single point with band energies (6 atoms, 144 k-points, bands at 4 k-points): 6 s on 4 vCPUs (AMD EPYC).", "Our DFT code, r²SCAN DFPT Γ-point phonons, permittivity and Born charges with their ground state (6 atoms, 128 k-points, 432-point k-mesh for the density and further k-points of its own for the field's response): 29 s on 16 vCPUs (AMD EPYC).", "pydefect, finite-size charge corrections, 26 runs: 2 to 3 s each on 4 vCPUs, summing to 67 s.", "Its runs, timed or not, include those on the perfect crystal, and any on an element, but not those behind its hull of competing phases."]}}